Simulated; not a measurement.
{"formula": "CuWO4", "space_group": "P2/c", "property": "Bader charges", "method": {"name": "r²SCAN, with Bader's analysis of the density", "program": "our DFT code", "known_error": "In our tests on over 100 crystals, our DFT code's and VASP's mean charges of an element differed by 0.01 e in the median, and by about 0.3 e at most, in perchlorates, where our DFT code's match a calculation with all the electrons."}, "notes": ["Sites are numbered by element in the order of the structure's list, and are given only where an element's atoms differ by 0.05 e or more.", "A Bader charge is not an oxidation state: in a salt it's usually smaller, and in an alloy it also counts how the atoms share the space.", "Our own script averages the atoms' charges, and gives any maximum of the density on a bond between two like atoms of a non-metal or metalloid to those atoms.", "The values leave out spin–orbit coupling.", "The remaining notes are on the crystal's structure and ground state.", "r²SCAN can choose the wrong magnetic order, or give one to a crystal that really has none."], "caution": "The crystal's structure or ground state is in some doubt; see the notes after the results.", "structure": {"cell": {"a": 4.681, "b": 5.512, "c": 5.071, "beta": 95.15}, "sites": [["Cu", "2e", 0, 0.1639, 0.25], ["W", "2f", 0.5, 0.6854, 0.25], ["O", "4g", 0.2492, 0.1091, 0.8701], ["O", "4g", 0.2802, 0.3923, 0.4213]], "relaxed_in": "r²SCAN", "starting_structure": "a calculated one from the Materials Project"}, "values": {"mean_charges_e": {"Cu": 1.32, "W": 3.09, "O": -1.1}, "charges_of_unlike_sites_e": {"O1": -1.04, "O2": -1.17}, "mean_basin_volumes_Å3": {"Cu": 9.0, "W": 8.9, "O": 11.8}}, "ground_state": {"method": "r²SCAN", "program": "our DFT code", "energy_above_hull_meV_per_atom": 16, "magnetic_order": "antiferromagnetic"}, "notes_on_the_results": {"notes": ["The remaining notes are on the crystal's structure and ground state.", "Another structure of this formula, a measured one (COD 2101692) in space group P-1, lies 11 meV per atom below the crystal.", "Without a U, the gap in r²SCAN of a compound with moments on an open d shell can be several times too narrow."]}, "run_times": {"this_property": ["Our DFT code, r²SCAN single point with Bader charges (24 atoms, 144 k-points, spin-polarised): 27 s on 16 vCPUs (AMD EPYC)."]}}